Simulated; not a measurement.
{"material": "amorphous SiO₂/largely crystalline HfO₂ with an oxide layer of 75% Ga and 25% Pr", "family": "dipole layers between amorphous silica and largely crystalline hafnia", "design": {"dopant": "Ga", "codopant": "Pr", "share": 25}, "added_cations_1e14_per_cm2": {"Ga": 5.44, "Pr": 1.81}, "method": "Learned potentials made this structure. NEP89 quenched the two films, and PET-MAD relaxed them, and then, with every mass set to 25 u, melted the middle of the stack at 5000 K, held it at 3200 K for 4.5 ps, cooled it to 1400 K in 9 ps and then to 100 K, and relaxed it. r²SCAN in our DFT code at 500 eV (PAW, Γ point, dipole correction) then relaxed it for up to 12 steps, towards 0.12 eV/Å. Atoms tagged 0 stayed where the potentials put them, and those tagged 2 moved as one body. The undoped stacks' and crystalline oxides' values were calculated beforehand in our DFT code, with the same PAW files. A threshold shift is the vacuum step of a blank, which is the same stack with a layer of HfO₂, less this stack's. The learned potential is poor for open 4f shells, so it melted La in place of Pr, and only the DFT relaxation tells the two apart. There Pr is trivalent, with its 4f electrons held in the core, so their levels are left out of the gap.", "check_against_measurements": "This method missed its check: for six elements, differences between mean shifts were 0.32 V off, where 0.25 was allowed and predicting no change gives 0.44. That supports a large change's direction, and not its size. The other quantities are unchecked. No measured shift was compared for Ga. No measured shift was compared for Pr.", "limits": "There is no silicon channel, gate metal or fixed charge, and the layer was put at the interface by hand. The potentials have no explicit long-range electrostatics. PET-MAD's energies favour large dipoles more than r²SCAN's do, so it probably exaggerates differences between layers. The slab's free faces can set its gap. The melt's height is fixed by an assumed volume for each oxide, which the added thickness mostly repeats.", "note": "This is one small glass. Its step scatters from glass to glass by 0.6 to 1.2 V, depending on the layer, so only the mean of many is a prediction. A state's shares are as our DFT code divides it among the atoms, and another division would give other shares.", "caution": "Some of these results are doubtful; see the notes after them.", "zero_of_the_shifts": "The blank only adds HfO₂ to HfO₂, which should shift nothing, yet its vacuum step lies 0.26 ± 0.05 V from that of the stack with no layer, for an unknown cause. So the zero of these shifts is unsure by about that much, and those from the blank were mostly more negative than the measured ones. This layer's mean shift is negative from the blank and positive from the stack with no layer, so the calculation doesn't show which way it moves a threshold.", "threshold_shift_of_all_cells_V": {"mean": -0.034, "standard_error": 0.068, "cells": 127, "mean_from_the_stack_with_no_layer": 0.227}, "r2SCAN": {"vacuum_step_hafnia_less_silica_eV": -1.118, "slab_gap_eV": 3.849, "highest_filled_state_shares": {"O": 0.96, "Si": 0.0, "Hf": 0.04, "Ga": 0.0, "Pr": 0.0}, "lowest_empty_state_shares": {"O": 0.54, "Si": 0.03, "Hf": 0.15, "Ga": 0.25, "Pr": 0.02}, "threshold_shift_V": 0.168, "largest_force_left_eV_per_angstrom": 0.101, "dopants": {"Ga": {"effective_coordination_number": 3.7, "oxygen_bond_angstrom": 1.85, "share_of_its_oxygens_on_Si": 0.35, "share_of_its_oxygens_on_Hf": 0.6}, "Pr": {"effective_coordination_number": 6.19, "oxygen_bond_angstrom": 2.494, "share_of_its_oxygens_on_Si": 0.07, "share_of_its_oxygens_on_Hf": 0.86}}, "Si_O_Si_bridges": 42, "oxygens_on_one_Si": 12, "O_O_bonds": 0}, "structure_from_the_learned_potentials": {"cell_angstrom": [10.5, 10.5, 29.0], "elements": "O O O O Si O O Si O O O Si O O Si O O Si O O O O O O O O O O Si O Si O Si O O Si O Si O O O O Si O Si O O Si O O Si Si Si O O Si O O O O O Si Si O Si Si O Si Si Si O O O O O O O O O O Hf Hf Hf Hf Hf O Hf O O Hf Hf O O O O O O O O Hf O O O Hf Hf O Hf O O Hf Hf O Hf O O Hf O O O O O O Hf O O Hf Hf Hf O O Hf Hf Hf O Hf O O O O O O O O O O O O O Ga O O Pr Ga Ga Pr Ga O O O Ga Ga O O O", "tags": "01000010101100001000110010110110011101110110101010101000111111100011011021212121222121112212122222112212122111122221211112211211211122221111122111111111111111111111", "positions_angstrom": [[1.927, 1.31, 7.729], [8.572, 8.275, 12.313], [3.949, 4.829, 5.958], [0.362, 1.265, 5.608], [1.901, 1.433, 6.096], [4.692, 8.739, 5.473], [8.127, 5.647, 12.403], [2.369, 4.428, 6.088], [0.235, 2.047, 12.059], [0.579, 6.617, 7.531], [2.63, 8.966, 10.548], [7.24, 4.371, 11.925], [9.398, 4.539, 7.309], [5.057, 4.369, 8.158], [8.849, 8.543, 6.153], [2.846, 0.21, 5.581], [9.179, 2.187, 14.021], [0.757, 1.27, 8.845], [10.086, 7.746, 5.432], [2.122, 8.178, 5.952], [1.608, 4.236, 11.615], [0.08, 6.434, 11.868], [7.41, 8.107, 5.52], [7.438, 3.297, 8.534], [5.325, 2.644, 10.095], [5.612, 6.641, 6.767], [4.699, 7.825, 9.504], [5.763, 5.546, 15.202], [5.364, 5.053, 6.727], [2.788, 1.831, 11.32], [9.166, 1.956, 12.416], [6.166, 9.104, 7.592], [8.04, 3.655, 7.057], [6.378, 9.689, 12.101], [0.189, 5.196, 9.635], [9.05, 8.255, 9.326], [9.86, 1.13, 8.041], [1.414, 2.691, 11.166], [4.187, 7.576, 12.087], [0.909, 0.226, 10.022], [2.357, 2.89, 5.534], [8.144, 9.461, 9.986], [8.987, 6.806, 11.686], [6.804, 4.389, 6.246], [10.338, 1.672, 15.048], [1.598, 4.3, 7.543], [4.31, 3.352, 14.862], [5.981, 8.136, 6.284], [8.618, 0.458, 12.133], [1.528, 5.65, 5.333], [5.773, 4.026, 14.63], [9.491, 1.085, 6.453], [6.084, 3.783, 9.305], [8.904, 10.156, 6.002], [3.611, 9.394, 7.779], [0.962, 7.053, 6.014], [8.236, 3.08, 11.729], [0.087, 8.406, 9.846], [8.568, 6.904, 10.102], [0.878, 2.675, 9.632], [6.575, 4.776, 10.5], [7.902, 9.606, 11.591], [3.523, 7.605, 10.624], [8.875, 8.168, 7.727], [4.966, 9.235, 8.67], [0.256, 5.11, 8.047], [2.46, 6.385, 10.434], [1.111, 5.608, 10.902], [3.306, 9.262, 6.18], [1.067, 9.315, 10.789], [5.016, 10.453, 9.707], [8.444, 2.309, 6.233], [2.593, 6.544, 23.605], [2.874, 7.415, 19.067], [2.589, 1.295, 23.608], [7.847, 7.551, 16.387], [6.09, 8.984, 23.664], [9.561, 10.34, 20.026], [4.338, 1.334, 21.654], [1.468, 4.504, 17.659], [9.591, 5.173, 22.134], [4.341, 2.588, 23.238], [0.842, 7.836, 23.235], [4.165, 9.552, 15.938], [7.84, 7.837, 23.235], [6.01, 7.456, 18.901], [2.624, 0.739, 18.425], [2.708, 8.914, 14.661], [7.84, 1.337, 21.653], [0.841, 2.586, 23.236], [4.395, 8.507, 19.629], [2.591, 8.985, 23.667], [2.055, 5.704, 15.404], [0.842, 4.058, 21.847], [0.837, 1.336, 21.652], [2.591, 3.736, 23.665], [9.59, 6.541, 23.606], [7.838, 6.587, 21.651], [3.069, 0.838, 16.383], [6.006, 0.867, 18.143], [6.089, 6.543, 23.606], [9.591, 3.732, 23.659], [6.968, 3.283, 15.438], [2.593, 10.423, 22.139], [0.686, 3.984, 19.39], [6.09, 1.294, 23.608], [6.091, 5.173, 22.135], [8.031, 0.013, 17.955], [9.482, 3.074, 18.639], [7.753, 6.151, 19.531], [5.998, 6.612, 16.801], [7.84, 9.31, 21.848], [6.091, 10.423, 22.138], [9.591, 8.981, 23.659], [6.091, 3.735, 23.662], [9.906, 1.082, 18.426], [4.339, 6.584, 21.649], [7.44, 5.33, 17.711], [4.381, 5.214, 17.743], [4.278, 9.848, 18.078], [2.689, 9.983, 20.024], [4.34, 4.058, 21.848], [4.34, 7.835, 23.236], [6.173, 10.102, 19.913], [8.725, 7.876, 19.284], [7.841, 2.588, 23.236], [4.754, 9.186, 13.074], [8.159, 3.562, 16.974], [4.341, 9.308, 21.849], [2.633, 4.592, 20.014], [2.612, 6.31, 17.179], [4.448, 4.044, 19.317], [9.592, 10.423, 22.136], [0.845, 9.309, 21.849], [2.591, 5.173, 22.135], [7.84, 4.059, 21.847], [0.647, 7.13, 17.429], [4.254, 2.083, 18.74], [6.818, 2.623, 18.125], [1.238, 2.058, 19.062], [0.771, 9.32, 12.346], [9.591, 1.291, 23.608], [0.84, 6.584, 21.651], [0.854, 10.286, 17.912], [9.655, 4.949, 16.032], [4.188, 7.613, 16.672], [9.628, 5.311, 19.971], [0.084, 0.12, 14.824], [4.148, 1.384, 10.27], [10.01, 8.097, 14.892], [5.942, 0.206, 16.289], [0.682, 8.3, 19.462], [7.92, 9.472, 19.575], [0.929, 4.365, 15.813], [7.989, 9.602, 15.44], [0.937, 9.06, 14.167], [9.492, 1.827, 16.457], [6.084, 4.975, 20.062], [4.166, 0.436, 13.919], [3.445, 1.819, 14.878], [9.727, 6.854, 16.2], [5.667, 8.68, 14.711], [6.126, 4.03, 13.036], [1.18, 2.647, 15.087]]}, "structure_after_r2SCAN": {"cell_angstrom": [10.5, 10.5, 29.0], "elements": "O O O O Si O O Si O O O Si O O Si O O Si O O O O O O O O O O Si O Si O Si O O Si O Si O O O O Si O Si O O Si O O Si Si Si O O Si O O O O O Si Si O Si Si O Si Si Si O O O O O O O O O O Hf Hf Hf Hf Hf O Hf O O Hf Hf O O O O O O O O Hf O O O Hf Hf O Hf O O Hf Hf O Hf O O Hf O O O O O O Hf O O Hf Hf Hf O O Hf Hf Hf O Hf O O O O O O O O O O O O O Ga O O Pr Ga Ga Pr Ga O O O Ga Ga O O O", "tags": "01000010101100001000110010110110011101110110101010101000111111100011011021212121222121112212122222112212122111122221211112211211211122221111122111111111111111111111", "positions_angstrom": [[1.927, 1.31, 7.729], [8.584, 8.31, 12.349], [3.949, 4.829, 5.958], [0.362, 1.265, 5.608], [1.901, 1.433, 6.096], [4.692, 8.739, 5.473], [8.096, 5.68, 12.421], [2.369, 4.428, 6.088], [0.307, 1.993, 12.034], [0.579, 6.617, 7.531], [2.682, 8.98, 10.494], [7.286, 4.35, 11.936], [9.398, 4.539, 7.309], [5.057, 4.369, 8.158], [8.849, 8.543, 6.153], [2.846, 0.21, 5.581], [9.386, 2.206, 14.047], [0.757, 1.27, 8.845], [10.086, 7.746, 5.432], [2.122, 8.178, 5.952], [1.587, 4.246, 11.607], [0.061, 6.435, 11.868], [7.41, 8.107, 5.52], [7.438, 3.297, 8.534], [5.348, 2.626, 10.076], [5.612, 6.641, 6.767], [4.713, 7.808, 9.473], [5.88, 5.35, 15.203], [5.364, 5.053, 6.727], [2.818, 1.867, 11.279], [9.254, 1.97, 12.447], [6.166, 9.104, 7.592], [8.04, 3.655, 7.057], [6.411, 9.72, 11.981], [0.17, 5.202, 9.632], [9.1, 8.272, 9.321], [9.86, 1.13, 8.041], [1.438, 2.704, 11.14], [4.202, 7.554, 12.044], [0.915, 0.216, 10.013], [2.357, 2.89, 5.534], [8.28, 9.528, 9.997], [8.974, 6.829, 11.709], [6.804, 4.389, 6.246], [10.512, 1.514, 14.997], [1.598, 4.3, 7.543], [4.432, 3.144, 14.887], [5.981, 8.136, 6.284], [8.646, 0.481, 12.224], [1.528, 5.65, 5.333], [5.873, 3.832, 14.629], [9.491, 1.085, 6.453], [6.092, 3.784, 9.306], [8.904, 10.156, 6.002], [3.611, 9.394, 7.779], [0.962, 7.053, 6.014], [8.359, 3.116, 11.755], [0.154, 8.372, 9.788], [8.563, 6.959, 10.126], [0.875, 2.68, 9.618], [6.605, 4.748, 10.514], [7.962, 9.653, 11.588], [3.535, 7.593, 10.59], [8.875, 8.168, 7.727], [4.966, 9.235, 8.67], [0.256, 5.11, 8.047], [2.439, 6.399, 10.418], [1.094, 5.62, 10.895], [3.306, 9.262, 6.18], [1.114, 9.291, 10.745], [5.038, 10.451, 9.699], [8.444, 2.309, 6.233], [2.794, 6.286, 23.547], [3.051, 7.204, 19.002], [2.789, 1.036, 23.55], [8.002, 7.317, 16.323], [6.291, 8.726, 23.605], [9.748, 10.105, 19.956], [4.538, 1.076, 21.595], [1.675, 4.281, 17.595], [9.792, 4.914, 22.075], [4.542, 2.329, 23.18], [1.043, 7.578, 23.177], [4.312, 9.366, 15.894], [8.04, 7.579, 23.177], [6.205, 7.232, 18.877], [2.83, 0.536, 18.398], [2.81, 8.768, 14.66], [8.041, 1.078, 21.595], [1.042, 2.328, 23.178], [4.572, 8.283, 19.581], [2.792, 8.726, 23.609], [2.257, 5.509, 15.332], [1.043, 3.8, 21.789], [1.038, 1.077, 21.593], [2.792, 3.477, 23.607], [9.79, 6.283, 23.547], [8.039, 6.328, 21.592], [3.229, 0.646, 16.374], [6.195, 0.648, 18.083], [6.29, 6.285, 23.547], [9.792, 3.474, 23.6], [7.106, 3.102, 15.399], [2.794, 10.164, 22.08], [0.882, 3.77, 19.33], [6.291, 1.036, 23.55], [6.291, 4.915, 22.076], [8.246, -0.227, 17.841], [9.68, 2.858, 18.597], [7.97, 5.919, 19.488], [6.161, 6.374, 16.807], [8.041, 9.051, 21.789], [6.292, 10.165, 22.08], [9.792, 8.723, 23.601], [6.292, 3.476, 23.604], [10.111, 0.872, 18.375], [4.539, 6.326, 21.59], [7.647, 5.1, 17.668], [4.565, 5.015, 17.718], [4.465, 9.632, 18.032], [2.878, 9.74, 19.977], [4.541, 3.799, 21.79], [4.541, 7.577, 23.177], [6.389, 9.868, 19.843], [8.949, 7.64, 19.221], [8.042, 2.329, 23.178], [4.82, 9.173, 12.98], [8.347, 3.349, 16.907], [4.542, 9.049, 21.791], [2.831, 4.374, 19.956], [2.802, 6.12, 17.11], [4.641, 3.829, 19.282], [9.793, 10.164, 22.078], [1.045, 9.051, 21.791], [2.792, 4.914, 22.077], [8.041, 3.801, 21.788], [0.832, 6.922, 17.361], [4.469, 1.87, 18.697], [7.058, 2.371, 18.065], [1.436, 1.847, 19.022], [0.842, 9.226, 12.305], [9.792, 1.032, 23.55], [1.04, 6.325, 21.593], [1.06, 10.065, 17.882], [9.858, 4.744, 15.974], [4.382, 7.423, 16.612], [9.823, 5.075, 19.916], [0.153, -0.037, 14.719], [4.175, 1.372, 10.274], [10.156, 7.911, 14.844], [6.103, 0.014, 16.236], [0.879, 8.131, 19.393], [8.121, 9.234, 19.452], [1.132, 4.181, 15.764], [8.111, 9.351, 15.326], [1.056, 8.908, 14.116], [9.74, 1.667, 16.43], [6.289, 4.735, 20.004], [4.138, 0.364, 13.803], [3.427, 1.684, 14.858], [9.895, 6.656, 16.149], [5.781, 8.622, 14.566], [6.198, 3.899, 13.027], [1.423, 2.422, 15.031]]}, "notes_on_the_results": {"known_limit": "Where our DFT code holds a lanthanide's 4f shell in the core, it uses pslibrary's PAW files with an added f projector. That projector was set by agreement with VASP, so a repeat in VASP isn't wholly independent. "}, "run_times": ["melt and quench of 2 cells with the learned potential PET-MAD, 64 runs (164 atoms): 2,189 to 5,315 s each on 4 vCPUs (AMD EPYC, Intel Xeon).", "r²SCAN relaxation in our DFT code, 127 runs (164 atoms): 112 to 1,288 s each on 16 vCPUs (AMD EPYC, Intel Xeon).", "HSE06 single point in our DFT code, 4 runs (164 atoms): 423 to 804 s each on 16 vCPUs (AMD EPYC, Intel Xeon).", "r²SCAN relaxation in our DFT code (164 atoms): 599 s on 16 vCPUs (AMD EPYC)."]}